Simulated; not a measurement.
{"material": "Cr₃Si on InGaP₂(110)", "family": "semiconductors under one contact", "design": {"semiconductor": "InGaP2", "face": "(110)", "contact": "Cr3Si"}, "name": "Cr₃Si on InGaP₂(110)", "semiconductor": "InGaP2", "semiconductor_face": "(110)", "contact": "Cr3Si", "contact_structure": "A15", "contact_space_group": "Pm-3n", "spin": "none, so any magnetic order is left out", "terminating_element": null, "segregated_element": null, "method": "Periodic cells of alternating semiconductor and contact, each with two interfaces and its own orientation of the contact, which takes the strain. The learned potential PET-MAD chose each cell's endings and arrangement. Our DFT code then relaxed all but the semiconductor's middle in r²SCAN (PAW, 480 eV). A barrier joins r²SCAN's Fermi level to the bulk's HSE06 band edges through the electrostatic potential in that middle, with spin–orbit coupling in the valence edge. It and the interface energy are means of the cell's two interfaces. The interface energy is against the bulk semiconductor and the strained contact, whose strain energy is the learned potential's, at the chemical potentials given, which are in the middle of any range that is left free, and against the pure element for any added atoms. That with no reservoir has each cell at the potentials that favour it least, of those that the two crystals allow with the difference between the two mixed elements held as given. A relaxation has settled once its forces are under 0.12 eV/Å and the next step promises under 0.03 eV, or once they are under 0.35 eV/Å and two steps have gained under 0.03 eV.", "check_against_measurements": {"summary": "The calculated electron barriers were compared with 84 published values, for cleanly laid metals and a few silicides on 16 semiconductors, and their difference between two semiconductors under one contact was 0.42 eV off (root mean square), or 0.38 eV without two partly finished cases. Diamond, SiC, GaN and ZnO were then set aside, as their barriers had been 0.6 to 1.2 eV off in separate checks of changing the contact, and on the other eleven it was 0.30 eV off, against 0.58 eV for predicting none, with barriers that were 0.16 eV too low on average, and nearly 0.4 eV on ZnS, ZnTe and CdTe. The difference between two contacts on one III–V crystal was worse than predicting none, and so was that between two nitrides or other such compounds on Si or Ge. On Ge, counting a later comparison, six of the seven contacts that were calculated under 0.35 eV measure 0.49 to 0.60. The ordered alloys, InAs, GaSb, AlSb, AlP, BP, BAs, BeTe, CdSe, the polar faces of CdS, compound contacts on any of these but Si and Ge, hole barriers, interface energies and the effect of changing the face are unchecked.", "properties": {"electron barrier": {"bar": "missed, with an error in a change of 0.42 eV, against a bar of 0.40 and 1.50 for predicting no change, once two partly finished cases are counted", "least_change_taken_as_resolved": "0.45 eV"}}, "failed": {"a barrier's change between two contacts on one III–V crystal": "an error in a change of 0.22 eV, against a bar of 0.40 and 0.17 for predicting no change", "a barrier's change between two nitrides or other such compounds on Si or Ge": "an error in a change of 0.36 eV, against a bar of 0.40 and 0.26 for predicting no change"}}, "notes": ["with one cell, the barrier is that of the arrangement found, and another search could give a different one", "every interface is clean and at 0 K; the search lets the outer 3 to 4 Å of each crystal mix, which for a reactive metal can take up most or all of the contact, as that may be only 11 Å thick", "the search is short and can miss the lowest arrangement, and the barriers have no image lowering or band bending", "the k-mesh is shifted to leave out the zone's centre, so states at a band's very edge aren't sampled; a negative barrier means that the Fermi level lies in the band, and its size is rough", "VASP supplied the band edges' small steps from the k-mesh to the true extrema, and the spin–orbit shift", "the two mixed elements' chemical potentials differ as the energies of formation of InP and GaP do, or as nearly as the contact allows", "InGaP₂ is an ordered crystal, which stands for the alloy with equal parts"], "caution": "Some of these results are doubtful; see the notes after them.", "electron_barrier_eV": 0.65, "hole_barrier_eV": 1.08, "hse06_band_gap_eV": 1.73, "interface_energy_J_per_m2": 1.67, "interface_energy_with_no_reservoir_J_per_m2": 2.12, "values_are": "means over the cells", "cells_without_a_result": 0, "barrier_standard_error_eV": 0.14, "barrier_standard_error_is": "from the 0.14 eV by which such a contact's cells usually scatter", "chemical_potentials_against_the_elements_eV": {"In": -0.35, "Ga": -0.64, "P": -0.35, "Cr": -0.23, "Si": -0.7}, "cells": [{"contact_face": "(110)", "contact_strains_percent": [4.1, 3.2], "area_angstrom2": 91.5, "formula": "Cr88Ga28In25P57Si24", "electron_barrier_eV": 0.65, "hole_barrier_eV": 1.08, "interface_energy_J_per_m2": 1.67, "rough_electron_barriers_at_the_semiconductors_upper_and_lower_faces_from_the_field_in_its_middle_eV": [0.77, 0.53], "k_mesh": [4, 2, 1], "largest_force_eV_per_angstrom": 0.026, "relaxation_settled": true, "thickest_mixed_layer_angstrom": 1.0, "contact_atoms": 112, "contact_atoms_over_3.6_angstrom_from_the_semiconductors": 72, "structure_from_the_learned_potential": {"lattice_angstrom": [[8.004, 0.0, 0.0], [0.0, 11.427, 0.0], [1.731, 0.852, 41.096]], "species": ["Cr", "Cr", "Cr", "Cr", "Cr", "Cr", "Si", "Si", "Si", "Si", "Si", "Si", "Cr", "Cr", "Cr", "Cr", "Cr", "Cr", "P", "Cr", "Cr", "Cr", "Cr", "Cr", "Cr", "Cr", "Cr", "Cr", "Cr", "Cr", "P", "P", "P", "P", "P", "P", "Ga", "P", "Ga", "P", "Ga", "Ga", "In", "In", "In", "In", "P", "In", "P", "P", "P", "Ga", "P", "Ga", "P", "Ga", "P", "Ga", "P", "P", "In", "P", "In", "P", "In", "P", "In", "Ga", "P", "Ga", "P", "Ga", "P", "Ga", "P", "P", "In", "P", "In", "P", "In", "P", "In", "Ga", "P", "Ga", "P", "Ga", "P", "Ga", "P", "P", "In", "P", "In", "P", "In", "P", "In", "Ga", "P", "Ga", "P", "Ga", "P", "Ga", "P", "P", "P", "P", "P", "In", "In", "In", "In", "Ga", "Ga", "P", "P", "Ga", "Ga", "P", "P", "In", "P", "P", "P", "In", "In", "P", "In", "Ga", "P", "Ga", "Ga", "Ga", "P", "P", "P", "Cr", "Cr", "Cr", "Cr", "Cr", "Cr", "Cr", "Cr", "Cr", "Cr", "Cr", "Cr", "Cr", "Cr", "Cr", "Cr", "Cr", "Si", "Si", "Si", "Si", "Si", "Si", "Cr", "Cr", "Cr", "Cr", "Cr", "Cr", "Cr", "Cr", "Cr", "Cr", "Cr", "Cr", "Cr", "Cr", "Cr", "Cr", "Cr", "Cr", "Si", "Si", "Si", "Si", "Si", "Si", "Cr", "Cr", "Cr", "Cr", "Cr", "Cr", "Cr", "Cr", "Cr", "Cr", "Cr", "Cr", "Cr", "Cr", "Cr", "Cr", "Cr", "Cr", "Si", "Si", "Si", "Si", "Si", "Si", "Cr", "Cr", "Cr", "Cr", "Cr", "Cr", "Cr", "Cr", "Cr", "Cr", "Cr", "Cr"], "cartesian_positions_angstrom": [[6.207, 0.199, -15.204], [3.5, 6.801, -15.196], [6.2, 3.01, -15.168], [3.531, 3.988, -15.159], [0.844, 7.787, -15.16], [0.841, 10.663, -15.169], [6.732, 9.216, -14.541], [0.221, 1.59, -14.378], [5.534, 5.369, -14.38], [2.837, 9.212, -14.393], [4.225, 1.644, -14.371], [1.528, 5.441, -14.371], [2.29, 0.258, -13.706], [7.628, 4.006, -13.654], [4.881, 7.784, -13.661], [4.776, 10.644, -13.662], [2.17, 2.986, -13.613], [7.432, 6.728, -13.563], [0.373, 8.774, -12.945], [7.6, 10.953, -12.941], [6.259, 1.518, -12.904], [3.55, 5.451, -12.897], [4.928, 3.505, -12.785], [2.123, 7.374, -12.78], [6.145, 8.735, -12.149], [3.562, 9.7, -12.054], [1.052, 4.997, -12.02], [0.85, 1.826, -11.95], [6.109, 5.896, -11.942], [3.644, 1.267, -11.935], [1.562, 10.847, -11.775], [7.089, 3.464, -11.583], [5.586, 10.993, -11.568], [2.846, 3.602, -11.525], [4.137, 7.426, -11.515], [1.248, 7.112, -10.559], [5.41, 2.023, -10.419], [7.038, 7.559, -10.402], [4.412, 5.206, -10.281], [2.194, 1.61, -10.041], [7.657, 5.243, -9.944], [3.437, 10.991, -9.905], [7.696, 0.298, -9.862], [1.999, 8.317, -8.238], [6.128, 8.497, -8.107], [5.949, 2.794, -7.983], [4.055, 4.521, -8.019], [2.087, 2.97, -7.918], [4.012, 9.953, -7.935], [7.953, 4.317, -7.87], [0.097, 10.081, -7.946], [8.004, 0.0, -6.003], [6.003, 7.021, -6.003], [8.004, 5.714, -6.003], [6.003, 1.308, -6.003], [4.002, 0.0, -6.003], [2.001, 7.021, -6.003], [4.002, 5.714, -6.003], [2.001, 1.308, -6.003], [8.004, 10.119, -4.002], [6.003, 8.57, -4.002], [8.004, 4.406, -4.002], [6.003, 2.857, -4.002], [4.002, 10.119, -4.002], [2.001, 8.57, -4.002], [4.002, 4.406, -4.002], [2.001, 2.857, -4.002], [8.004, 0.0, -2.001], [6.003, 7.021, -2.001], [8.004, 5.714, -2.001], [6.003, 1.308, -2.001], [4.002, 0.0, -2.001], [2.001, 7.021, -2.001], [4.002, 5.714, -2.001], [2.001, 1.308, -2.001], [8.004, 10.119, 0.0], [6.003, 8.57, 0.0], [8.004, 4.406, 0.0], [6.003, 2.857, 0.0], [4.002, 10.119, 0.0], [2.001, 8.57, 0.0], [4.002, 4.406, 0.0], [2.001, 2.857, 0.0], [8.004, 0.0, 2.001], [6.003, 7.021, 2.001], [8.004, 5.714, 2.001], [6.003, 1.308, 2.001], [4.002, 0.0, 2.001], [2.001, 7.021, 2.001], [4.002, 5.714, 2.001], [2.001, 1.308, 2.001], [8.004, 10.119, 4.002], [6.003, 8.57, 4.002], [8.004, 4.406, 4.002], [6.003, 2.857, 4.002], [4.002, 10.119, 4.002], [2.001, 8.57, 4.002], [4.002, 4.406, 4.002], [2.001, 2.857, 4.002], [8.004, 0.0, 6.003], [6.003, 7.021, 6.003], [8.004, 5.714, 6.003], [6.003, 1.308, 6.003], [4.002, 0.0, 6.003], [2.001, 7.021, 6.003], [4.002, 5.714, 6.003], [2.001, 1.308, 6.003], [4.023, 4.336, 7.958], [7.992, 4.355, 7.989], [7.993, 10.15, 8.009], [3.987, 10.185, 8.031], [5.977, 8.612, 7.974], [1.999, 8.615, 7.987], [1.998, 2.833, 8.017], [6.014, 2.783, 8.052], [3.976, 5.674, 9.894], [7.99, 5.735, 9.913], [2.001, 6.957, 9.877], [5.982, 6.971, 9.898], [0.057, 11.396, 10.043], [3.979, 11.475, 10.063], [1.968, 1.368, 10.119], [6.033, 1.287, 10.156], [6.053, 8.599, 11.793], [0.229, 9.841, 11.863], [3.936, 9.947, 11.86], [3.903, 4.543, 11.985], [5.931, 3.039, 12.009], [1.876, 3.064, 12.023], [7.87, 4.699, 12.076], [2.147, 8.09, 12.128], [3.061, 6.039, 13.852], [5.078, 7.392, 13.896], [0.495, 10.531, 14.102], [7.159, 5.84, 14.106], [4.456, 10.225, 14.151], [1.91, 2.294, 14.481], [5.926, 2.382, 14.501], [1.251, 8.29, 15.091], [6.603, 8.603, 15.084], [3.964, 3.752, 15.077], [1.24, 4.554, 15.083], [6.491, 11.582, 15.156], [3.867, 1.082, 15.154], [5.207, 6.157, 15.828], [3.9, 8.207, 15.84], [2.554, 10.08, 15.917], [7.909, 2.419, 15.919], [1.261, 0.571, 15.936], [6.522, 4.249, 15.939], [-0.041, 6.761, 16.36], [2.492, 5.642, 16.414], [5.302, 10.573, 16.529], [7.887, 9.624, 16.549], [2.634, 2.959, 16.609], [5.159, 1.923, 16.666], [5.92, 8.141, 17.32], [0.558, 4.356, 17.385], [1.907, 8.116, 17.386], [7.245, 0.536, 17.424], [4.55, 4.353, 17.4], [3.244, 0.519, 17.428], [6.601, 5.795, 18.061], [3.92, 6.738, 18.084], [3.892, 9.552, 18.146], [1.258, 10.545, 18.157], [6.589, 2.931, 18.184], [1.218, 1.956, 18.19], [6.578, 10.046, 18.907], [1.245, 6.246, 18.883], [3.91, 2.438, 18.952], [7.909, 8.163, 18.879], [2.568, 4.356, 18.914], [5.241, 0.536, 18.952], [7.932, 1.027, 19.723], [2.599, 8.644, 19.688], [5.26, 4.834, 19.704], [2.564, 11.478, 19.729], [5.224, 7.669, 19.658], [7.897, 3.864, 19.709], [4.584, 10.056, 20.47], [7.249, 6.258, 20.438], [1.918, 2.457, 20.493], [0.571, 10.05, 20.47], [3.241, 6.258, 20.448], [5.912, 2.442, 20.496], [6.586, 8.627, 21.225], [1.255, 4.84, 21.246], [3.919, 1.017, 21.262], [6.569, 11.477, 21.255], [1.229, 7.665, 21.236], [3.913, 3.882, 21.247], [3.906, 8.152, 22.018], [6.588, 4.357, 22.025], [1.25, 0.538, 22.031], [5.247, 6.255, 22.016], [7.92, 2.451, 22.038], [2.577, 10.059, 22.031], [5.251, 10.538, 22.804], [7.919, 6.731, 22.796], [2.595, 2.931, 22.82], [7.904, 9.574, 22.801], [2.572, 5.776, 22.803], [5.244, 1.969, 22.823], [1.909, 8.153, 23.586], [4.593, 4.362, 23.586], [7.253, 0.541, 23.576], [5.903, 8.152, 23.566], [0.588, 4.356, 23.588], [3.253, 0.539, 23.594], [3.92, 6.734, 24.368], [6.599, 2.926, 24.364], [1.248, 10.537, 24.315], [3.891, 9.582, 24.359], [6.58, 5.777, 24.359], [1.254, 1.964, 24.37], [1.246, 6.257, 25.146], [3.931, 2.46, 25.131], [6.53, 10.058, 25.091], [2.6, 4.356, 25.146], [5.267, 0.562, 25.128], [7.89, 8.118, 25.124]]}, "structure_relaxed_in_r2scan": {"lattice_angstrom": [[8.004, 0.0, 0.0], [0.0, 11.427, 0.0], [1.741, 0.782, 41.065]], "species": ["Cr", "Cr", "Cr", "Cr", "Cr", "Cr", "Si", "Si", "Si", "Si", "Si", "Si", "Cr", "Cr", "Cr", "Cr", "Cr", "Cr", "P", "Cr", "Cr", "Cr", "Cr", "Cr", "Cr", "Cr", "Cr", "Cr", "Cr", "Cr", "P", "P", "P", "P", "P", "P", "Ga", "P", "Ga", "P", "Ga", "Ga", "In", "In", "In", "In", "P", "In", "P", "P", "P", "Ga", "P", "Ga", "P", "Ga", "P", "Ga", "P", "P", "In", "P", "In", "P", "In", "P", "In", "Ga", "P", "Ga", "P", "Ga", "P", "Ga", "P", "P", "In", "P", "In", "P", "In", "P", "In", "Ga", "P", "Ga", "P", "Ga", "P", "Ga", "P", "P", "In", "P", "In", "P", "In", "P", "In", "Ga", "P", "Ga", "P", "Ga", "P", "Ga", "P", "P", "P", "P", "P", "In", "In", "In", "In", "Ga", "Ga", "P", "P", "Ga", "Ga", "P", "P", "In", "P", "P", "P", "In", "In", "P", "In", "Ga", "P", "Ga", "Ga", "Ga", "P", "P", "P", "Cr", "Cr", "Cr", "Cr", "Cr", "Cr", "Cr", "Cr", "Cr", "Cr", "Cr", "Cr", "Cr", "Cr", "Cr", "Cr", "Cr", "Si", "Si", "Si", "Si", "Si", "Si", "Cr", "Cr", "Cr", "Cr", "Cr", "Cr", "Cr", "Cr", "Cr", "Cr", "Cr", "Cr", "Cr", "Cr", "Cr", "Cr", "Cr", "Cr", "Si", "Si", "Si", "Si", "Si", "Si", "Cr", "Cr", "Cr", "Cr", "Cr", "Cr", "Cr", "Cr", "Cr", "Cr", "Cr", "Cr", "Cr", "Cr", "Cr", "Cr", "Cr", "Cr", "Si", "Si", "Si", "Si", "Si", "Si", "Cr", "Cr", "Cr", "Cr", "Cr", "Cr", "Cr", "Cr", "Cr", "Cr", "Cr", "Cr"], "cartesian_positions_angstrom": [[6.2, 0.27, -15.191], [3.49, 6.888, -15.173], [6.2, 3.098, -15.147], [3.508, 4.062, -15.129], [0.833, 7.862, -15.117], [0.83, 10.729, -15.163], [6.713, 9.286, -14.499], [0.23, 1.672, -14.369], [5.527, 5.458, -14.357], [2.839, 9.294, -14.358], [4.201, 1.721, -14.364], [1.521, 5.5, -14.332], [2.286, 0.334, -13.675], [7.606, 4.067, -13.614], [4.864, 7.85, -13.626], [4.781, 10.737, -13.676], [2.162, 3.076, -13.548], [7.442, 6.812, -13.569], [0.368, 8.844, -12.893], [7.605, 11.05, -12.948], [6.234, 1.583, -12.905], [3.554, 5.505, -12.874], [4.912, 3.582, -12.828], [2.098, 7.436, -12.769], [6.177, 8.818, -12.103], [3.549, 9.773, -12.028], [1.045, 5.014, -11.984], [0.781, 1.883, -11.94], [6.126, 5.942, -11.92], [3.589, 1.37, -11.935], [1.534, 10.824, -11.818], [7.038, 3.518, -11.532], [5.571, 11.038, -11.555], [2.897, 3.668, -11.462], [4.106, 7.534, -11.456], [1.26, 7.099, -10.598], [5.428, 1.946, -10.409], [7.048, 7.599, -10.409], [4.475, 5.266, -10.264], [2.124, 1.504, -10.014], [7.641, 5.264, -9.92], [3.429, 10.986, -9.874], [7.708, 0.237, -9.866], [2.022, 8.301, -8.258], [6.133, 8.5, -8.098], [5.898, 2.794, -8.007], [4.01, 4.529, -8.035], [2.051, 2.95, -7.966], [4.022, 9.945, -7.908], [7.922, 4.307, -7.864], [0.108, 10.056, -7.924], [8.004, 0.0, -6.003], [6.003, 7.021, -6.003], [8.004, 5.714, -6.003], [6.003, 1.308, -6.003], [4.002, 0.0, -6.003], [2.001, 7.021, -6.003], [4.002, 5.714, -6.003], [2.001, 1.308, -6.003], [8.004, 10.119, -4.002], [6.003, 8.57, -4.002], [8.004, 4.406, -4.002], [6.003, 2.857, -4.002], [4.002, 10.119, -4.002], [2.001, 8.57, -4.002], [4.002, 4.406, -4.002], [2.001, 2.857, -4.002], [8.004, 0.0, -2.001], [6.003, 7.021, -2.001], [8.004, 5.714, -2.001], [6.003, 1.308, -2.001], [4.002, 0.0, -2.001], [2.001, 7.021, -2.001], [4.002, 5.714, -2.001], [2.001, 1.308, -2.001], [8.004, 10.119, 0.0], [6.003, 8.57, 0.0], [8.004, 4.406, 0.0], [6.003, 2.857, 0.0], [4.002, 10.119, 0.0], [2.001, 8.57, 0.0], [4.002, 4.406, 0.0], [2.001, 2.857, 0.0], [8.004, 0.0, 2.001], [6.003, 7.021, 2.001], [8.004, 5.714, 2.001], [6.003, 1.308, 2.001], [4.002, 0.0, 2.001], [2.001, 7.021, 2.001], [4.002, 5.714, 2.001], [2.001, 1.308, 2.001], [8.004, 10.119, 4.002], [6.003, 8.57, 4.002], [8.004, 4.406, 4.002], [6.003, 2.857, 4.002], [4.002, 10.119, 4.002], [2.001, 8.57, 4.002], [4.002, 4.406, 4.002], [2.001, 2.857, 4.002], [8.004, 0.0, 6.003], [6.003, 7.021, 6.003], [8.004, 5.714, 6.003], [6.003, 1.308, 6.003], [4.002, 0.0, 6.003], [2.001, 7.021, 6.003], [4.002, 5.714, 6.003], [2.001, 1.308, 6.003], [4.024, 4.343, 7.954], [7.992, 4.369, 7.99], [7.996, 10.132, 7.999], [3.99, 10.176, 8.026], [5.977, 8.6, 7.99], [2.007, 8.601, 8.013], [1.996, 2.844, 8.015], [6.018, 2.787, 8.058], [3.973, 5.662, 9.913], [7.998, 5.742, 9.935], [2.011, 6.97, 9.929], [5.98, 6.973, 9.925], [0.052, 11.39, 10.032], [3.976, 11.464, 10.069], [1.967, 1.357, 10.083], [6.033, 1.284, 10.14], [6.071, 8.645, 11.795], [0.257, 9.876, 11.869], [3.935, 9.961, 11.881], [3.904, 4.484, 11.965], [5.983, 3.035, 11.999], [1.854, 3.03, 12.003], [7.89, 4.725, 12.1], [2.154, 8.096, 12.211], [3.086, 5.946, 13.832], [5.054, 7.395, 13.907], [0.477, 10.489, 14.133], [7.163, 5.866, 14.16], [4.506, 10.297, 14.153], [1.931, 2.302, 14.459], [5.91, 2.413, 14.487], [1.328, 8.235, 15.054], [6.505, 8.738, 15.099], [3.968, 3.787, 15.124], [1.234, 4.542, 15.118], [6.509, 11.621, 15.176], [3.864, 1.088, 15.187], [5.192, 6.154, 15.821], [3.919, 8.3, 15.872], [2.56, 10.104, 15.917], [7.916, 2.428, 15.939], [1.245, 0.588, 15.948], [6.54, 4.26, 15.955], [0.005, 6.775, 16.387], [2.502, 5.724, 16.46], [5.302, 10.577, 16.573], [7.91, 9.593, 16.569], [2.625, 2.982, 16.629], [5.166, 1.932, 16.679], [5.956, 8.109, 17.33], [0.581, 4.394, 17.392], [1.92, 8.147, 17.408], [7.235, 0.543, 17.43], [4.549, 4.374, 17.407], [3.243, 0.542, 17.437], [6.617, 5.807, 18.082], [3.92, 6.752, 18.095], [3.913, 9.577, 18.151], [1.254, 10.557, 18.168], [6.6, 2.953, 18.192], [1.213, 1.977, 18.19], [6.567, 10.059, 18.899], [1.256, 6.27, 18.894], [3.913, 2.457, 18.94], [7.925, 8.182, 18.897], [2.583, 4.367, 18.924], [5.245, 0.544, 18.952], [7.94, 1.04, 19.726], [2.608, 8.667, 19.708], [5.265, 4.845, 19.708], [2.572, 11.486, 19.732], [5.231, 7.678, 19.668], [7.904, 3.88, 19.71], [4.589, 10.065, 20.482], [7.248, 6.27, 20.446], [1.928, 2.471, 20.495], [0.569, 10.067, 20.481], [3.26, 6.273, 20.454], [5.914, 2.458, 20.494], [6.595, 8.64, 21.234], [1.265, 4.862, 21.253], [3.923, 1.035, 21.265], [6.564, 11.49, 21.256], [1.234, 7.678, 21.241], [3.913, 3.898, 21.256], [3.907, 8.17, 22.018], [6.592, 4.369, 22.021], [1.252, 0.552, 22.029], [5.255, 6.267, 22.027], [7.93, 2.462, 22.037], [2.576, 10.069, 22.035], [5.249, 10.552, 22.802], [7.925, 6.739, 22.797], [2.599, 2.943, 22.819], [7.901, 9.578, 22.801], [2.574, 5.783, 22.802], [5.251, 1.991, 22.81], [1.913, 8.169, 23.588], [4.606, 4.379, 23.581], [7.253, 0.548, 23.562], [5.905, 8.162, 23.559], [0.586, 4.366, 23.582], [3.258, 0.548, 23.581], [3.918, 6.75, 24.371], [6.604, 2.939, 24.36], [1.256, 10.551, 24.326], [3.9, 9.594, 24.37], [6.593, 5.794, 24.364], [1.257, 1.973, 24.356], [1.252, 6.265, 25.145], [3.931, 2.475, 25.113], [6.527, 10.07, 25.088], [2.601, 4.365, 25.132], [5.26, 0.566, 25.119], [7.898, 8.137, 25.127]]}}], "notes_on_the_results": {"notes": ["in cell 1 the two interfaces together are rich in the semiconductor's anions, as the search could choose among a face's endings and add atoms; a real contact with fewer to draw on could have another barrier", "the search could add or remove atoms at the chemical potentials given, as if from a reservoir, and the interface energy includes what that gained; had the two crystals been their only source, with pure elements left over or the alloy's proportions shifted, the same cells would give 2.12 J/m², or less if those elements reacted in turn"]}, "run_times": ["structure search with the learned potential PET-MAD, 2 runs (222 to 307 atoms): 1,178 to 1,815 s each on 16 vCPUs (AMD EPYC).", "r²SCAN relaxation in our DFT code (222 atoms): 581 s on 16 vCPUs (AMD EPYC).", "r²SCAN single point in our DFT code (222 atoms): 331 s on 60 vCPUs (AMD EPYC)."]}